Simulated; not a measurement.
{"formula": "Fe2AuAl3", "space_group": "P4/mmm", "property": "magnetocrystalline anisotropy and orbital moments", "method": {"name": "r²SCAN with spin–orbit coupling, in the projected form, by second variation, summed by tetrahedra", "program": "dft", "known_error": "On 20 ferromagnetic metals in our tests, given their measured structures and orders, it had the measured easy direction for 16 and the anisotropy constant within a factor of two for 10, but another order can reverse its sign. r²SCAN has no unique form for spins that can tilt. On 60 random magnets with small cells, in the DFT code but with smearing, older PAW data and coarser k-meshes, the spin–orbit part in its multicollinear form, which we trust less, differed from the projected form's by a median of 21%, and had the other sign for 6. In the projected form, second variation came within 10% of self-consistent runs for 56 of the 58 of those that had both."}, "notes": ["With so heavy an element, second variation can be a third off a self-consistent result.", "The anisotropy is for 0 K, and includes the dipolar energy. We haven't tested the orbital moments against measurements.", "The remaining notes are on the crystal's structure and ground state.", "r²SCAN puts the magnetic metals Cr, Fe and Co too low in energy beside many of their compounds, so one that has been made can seem unstable, most of all where that element is among its competing phases.", "r²SCAN can give a metal moments that are too large, or that the real one lacks, and can choose the wrong order."], "structure": {"cell": {"a": 2.972, "c": 9.06}, "sites": [["Fe", "2g", 0, 0, 0.34], ["Au", "1a", 0, 0, 0], ["Al", "1d", 0.5, 0.5, 0.5], ["Al", "2h", 0.5, 0.5, 0.1982]], "relaxed_in": "r²SCAN", "starting_structure": "a calculated one from the Alexandria database"}, "values": {"anisotropy_constant_MJ_per_m3": 1.2, "anisotropy_energy_meV_per_magnetic_atom": 0.3, "easy_axis": "c", "direction_is_clear_of_the_k_point_error": true, "orbital_moments_μB": {"spins along c": {"Fe": 0.052, "Au": 0.006}, "spins along a": {"Fe": 0.042, "Au": 0.015}}}, "ground_state": {"method": "r²SCAN", "program": "dft", "energy_above_hull_meV_per_atom": 119, "magnetic_order": "antiferromagnetic"}, "notes_on_the_results": {"notes": ["In the calculated order, spins are parallel out to 2.90 Å, and opposed in all of the Fe–Fe pairs at 2.97 Å and in all at 4.15 Å. The real crystal's pattern can be another.", "Spin–orbit coupling is added to the collinear state by second variation. In r²SCAN the spin moments within atomic spheres are Fe ±1.68, Au ±0.03 μB.", "The easy axis is c. Spins at right angles to it, along a, cost 0.299 meV per magnetic atom more, so K = 1.20 MJ/m³, to within about 0.05 from the k-points and how they are summed.", "In meV per magnetic atom, the energy along a less that along c is made of +0.293 from spin–orbit coupling in second variation with smearing, −0.009 from removing the smearing and +0.015 from the dipolar fields between the atoms (without a sample's shape). Half the change in each element's spin–orbit energy is Fe +0.261, Au +0.024, Al +0.005. That splits what two elements cause together equally between them, and would add up to the first part if second order were exact.", "Orbital moments are means over a site's atoms, projected on orthogonalised (Löwdin) atomic orbitals, in second variation, and positive where parallel to the atom's spin.", "The dipolar part is summed over the spin density of the run without spin–orbit coupling. It leaves out each atom's field on itself, taking an atom to be all the points that lie nearest to it. With touching spheres as the atoms, it would be +0.013 meV per magnetic atom, in place of +0.015.", "In its projected form, r²SCAN sees the spin density only along the direction that is being tested, so a tilt of the spins away from that direction has no exchange field.", "The finest k-mesh has 2,592 points. The directions' energies are summed on it by tetrahedra, which have no smearing but converge more slowly with the k-mesh. The density, the spin and orbital moments and the elements' shares have a Gaussian smearing of 0.1 eV. The PAW data and the cutoff, of 561 eV, are the defaults of the DFT code."]}, "run_times": {"this_property": ["r²SCAN single point (12 atoms, 324 k-points, spin-polarised): 18 s on 4 vCPUs (Intel Xeon).", "NumPy and SciPy, dipolar sum over the spin density: 6 s on 4 vCPUs (Intel Xeon).", "r²SCAN single point with force-theorem magnetic anisotropy, continued from the converged state (12 atoms, 324 k-points, 2,592-point k-mesh for the non-self-consistent bands, spin-polarised): 4.5 min on 4 vCPUs (Intel Xeon).", "Together these used 20 vCPU-minutes."]}}